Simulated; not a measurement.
{"formula": "Eu2(AsO4)(CO3)", "space_group": "P-1", "property": "band gap", "method": {"name": "HSE06, without phonons or spin–orbit coupling", "program": "dft", "known_error": "We have no test on trivalent europium, whose empty 4f level may set the gap, and in our tests on three chalcogenides of divalent europium, whose gaps start from 4f levels, HSE06 was 1 to 1.5 eV narrower than the measured gap."}, "notes": ["HSE06 with spin–orbit coupling isn't set up here for magnets.", "Spin–orbit coupling, which is left out, splits a partly filled f shell, and may change this gap markedly.", "Coordinates of k are in the reciprocal axes of the conventional cell.", "The remaining notes are on the crystal's structure and ground state.", "r²SCAN can make the volume of a compound of divalent Eu 5% too small. It also binds trivalent Eu too weakly, by about 0.6 eV for each Eu atom beyond its usual error, in our test against measurement.", "r²SCAN can choose the wrong magnetic order in a metal."], "caution": "The crystal's structure or ground state is in some doubt; see the notes after the results.", "structure": {"cell": {"a": 6.736, "b": 6.777, "c": 7.032, "alpha": 95.16, "beta": 117.22, "gamma": 91.21}, "sites": [["Eu", "2i", 0.2031, 0.3634, 0.2973], ["Eu", "2i", 0.2538, 0.1047, 0.7983], ["C", "2i", 0.3262, 0.5983, 0.77], ["As", "2i", 0.2516, 0.8508, 0.2745], ["O", "2i", -0.011, 0.2804, 0.9061], ["O", "2i", 0.1597, 0.0246, 0.4018], ["O", "2i", 0.1908, 0.7316, 0.7621], ["O", "2i", 0.2411, 0.4243, 0.665], ["O", "2i", 0.4077, 0.6893, 0.4371], ["O", "2i", 0.3793, 0.9763, 0.161], ["O", "2i", 0.4618, 0.3651, 0.124]], "relaxed_in": "r²SCAN", "starting_structure": "a guess, made by putting other elements into another crystal's structure, and relaxing or resizing it with learned potentials"}, "values": {"band_gap_eV": 0.2, "gap_type": "direct", "valence_top_at": "zone-boundary point k = (0.5, 0.5, −0.5)", "conduction_bottom_at": "zone-boundary point k = (0.5, 0.5, −0.5)", "least_direct_gap_eV": 0.2, "band_gap_with_spin_orbit_eV": null}, "ground_state": {"method": "r²SCAN", "program": "dft", "energy_above_hull_meV_per_atom": 0, "band_gap_eV": 0.0, "magnetic_order": "ferromagnetic", "kind_of_order_is_decided_in_this_method": false}, "notes_on_the_results": {"notes": ["Both edges belong to the majority spin.", "The remaining notes are on the crystal's structure and ground state.", "Its Eu has a moment of about 6 μB, which marks it as trivalent, or nearly so. The real trivalent ion has no moment in its ground state, since its orbital moment, which is left out here, cancels its spin. r²SCAN also puts its one empty majority-spin 4f level at or just above the Fermi level, which closes any real gap or makes it far too narrow.", "The magnetic order is undecided, since the lowest states are too close to rank with confidence.", "The ground state's Fermi level lies less than 0.1 eV above a gap of about 0.4 eV, with 2 electrons between them for every 22 atoms, and less than 0.1 eV below a gap of about 2.3 eV, with 2 holes between them for every 22 atoms. r²SCAN puts europium's filled 4f states too high, which often closes a gap, and then makes its magnetic order unreliable. In that functional the crystal's electrons nearly fill whole bands, so the real one may well be a semiconductor."]}, "run_times": {"this_property": ["HSE06 single point with band energies, 3 runs (22 atoms, 60 k-points, spin-polarised): from 50 min (bands at 16 k-points) to 62 min (bands at 7 k-points) on 16 vCPUs (Intel Xeon), summing to 2.9 h.", "PBEsol+U single point, with its SCF unconverged (22 atoms, 12 k-points, spin-polarised): 88 s on 4 vCPUs (Intel Xeon).", "PBEsol+U single point, 2 runs (22 atoms, 12 k-points, spin-polarised): 57 s to 7.6 min each on 4 vCPUs (Intel Xeon).", "PBEsol+U search for the lowest filling of the orbitals (22 atoms, 12 k-points, spin-polarised, light settings): 5.7 min on 4 vCPUs (Intel Xeon).", "Together these used 47 vCPU-hours."]}}